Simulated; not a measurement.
{"series": "Loss of CO from MCp(CO)2 as a neutral molecule, in the gas", "what_changes": "the central atom, M", "about": "These values are gathered from the members' own records, and the series may have further members that aren't given here. A pair of members is compared in the methods that have both. The methods disagree on it if two put it in opposite orders, each by more than any stated margin, and it's otherwise too close to tell if one is within that margin. Signs are counted likewise. A percentage is null where the mean size is within the margin. Agreement between methods doesn't show that they're right.", "quantities": [{"quantity": "the reaction's enthalpy at 298 K, in kJ/mol", "methods_and_checks": ["Single points, in Gaussian bases, on PBE0-D3(BJ) structures, with shared vibrational and spin–orbit terms. CCSD(T) is in a triple-zeta basis, with MP2's correction to quadruple zeta. A member may never have been made. The check that follows covers only the members that are marked as within it. On 25 measured binding enthalpies of neutral ligands (mostly CO on transition metals, and amines and ethers on group 13), ωB97M-V is off by a mean of 13 kJ/mol (12%), and misses the marks that were set beforehand."], "members": [{"member": "CoCp(CO)2", "note": "It's within the check. ωB97M-V is 40% from this reaction's measured enthalpy, which is 184 kJ/mol by the data of Luo, Bond Dissociation Energies, CRC Handbook of Chemistry and Physics (2010), Tables 2 to 4. Either may be at fault. CCSD(T) is unsure for CoCp(CO)2, whose T1 diagnostic is 0.043. CCSD(T) is unsure for CoCp(CO), whose T1 diagnostic is 0.040. Its own record has more doubts.", "ωB97M-V": 111.3, "PBE0-D3(BJ)": 135.3, "r²SCAN-D4": 191.5, "ωB97M(2)": 299.4, "CCSD(T)": 177.3}, {"member": "RhCp(CO)2", "note": "The DFT code warned of RhCp(CO) in r²SCAN-D4 (changed spin), so that method's value is less sure. In ωB97M-V the triplet of RhCp(CO) is only 9 kJ/mol higher, which is too little to be sure of its spin.", "ωB97M-V": 209.9, "PBE0-D3(BJ)": 239.1, "r²SCAN-D4": 252.9, "ωB97M(2)": 235.4, "CCSD(T)": 226.8}, {"member": "IrCp(CO)2", "note": "In ωB97M-V the broken-symmetry singlet (a mixture of spins, with ⟨S²⟩ = 0.63 in ωB97M-V) of IrCp(CO) is only 8 kJ/mol higher, which is too little to be sure of its spin.", "ωB97M-V": 271.4, "PBE0-D3(BJ)": 298.5, "r²SCAN-D4": 299.6, "ωB97M(2)": 296.4, "CCSD(T)": 283.9}], "agreement": {"margin": 4.0, "all methods": {"on_each_member's_sign": {"agree": 3, "disagree": 0}, "on_each_pair's_order": {"agree": 1, "disagree": 1, "too_close_to_tell": 1}}, "PBE0-D3(BJ) against ωB97M-V": {"on_each_member's_sign": {"agree": 3, "disagree": 0}, "on_each_pair's_order": {"agree": 3, "disagree": 0}, "mean_difference": 26.8, "mean_absolute_difference_as_percent_of_the_mean_size": 13.6, "mean_absolute_difference_in_changes_between_members_as_percent_of_their_mean_size": 3.2}, "r²SCAN-D4 against ωB97M-V": {"on_each_member's_sign": {"agree": 3, "disagree": 0}, "on_each_pair's_order": {"agree": 3, "disagree": 0}, "mean_difference": 50.5, "mean_absolute_difference_as_percent_of_the_mean_size": 25.5, "mean_absolute_difference_in_changes_between_members_as_percent_of_their_mean_size": 32.5}, "ωB97M(2) against ωB97M-V": {"on_each_member's_sign": {"agree": 3, "disagree": 0}, "on_each_pair's_order": {"agree": 1, "disagree": 1, "too_close_to_tell": 1}, "mean_difference": 79.5, "mean_absolute_difference_as_percent_of_the_mean_size": 40.3, "mean_absolute_difference_in_changes_between_members_as_percent_of_their_mean_size": 101.9}, "CCSD(T) against ωB97M-V": {"on_each_member's_sign": {"agree": 3, "disagree": 0}, "on_each_pair's_order": {"agree": 3, "disagree": 0}, "mean_difference": 31.8, "mean_absolute_difference_as_percent_of_the_mean_size": 16.1, "mean_absolute_difference_in_changes_between_members_as_percent_of_their_mean_size": 33.4}}}, {"quantity": "the length of the bond that breaks, in Å", "methods_and_checks": ["Relaxed in PBE0-D3(BJ), in the DFT code. On 33 measured gas-phase bond lengths, PBE0-D3(BJ) is off by a mean of 0.009 Å (0.5%), and passes the marks that were set beforehand."], "members": [{"member": "CoCp(CO)2", "PBE0-D3(BJ)": 1.723}, {"member": "RhCp(CO)2", "PBE0-D3(BJ)": 1.846}, {"member": "IrCp(CO)2", "PBE0-D3(BJ)": 1.841}]}]}